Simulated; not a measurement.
{"formula": "BiOCl", "space_group": "P4/nmm", "property": "point defect", "of": {"defect": "Sn on Bi's site"}, "method": {"name": "HSE06 supercell at one k-point, with the atoms held where r²SCAN+rVV10 left them after a search in PBEsol, and corrected for its size", "program": "VASP 6.6.1, with our DFT code for the band gap and the permittivities, and pydefect 0.10.1 for the correction"}, "notes": ["Charges from +1 to −1 were calculated, in a supercell of 48 atoms whose images lie 10.7 Å apart. There, at one mean-value k-point, away from Γ, VASP relaxed eight defect structures with PBEsol, and then, with r²SCAN+rVV10, the best at each charge that the defect held. A relaxation stops, often at its first step in the second functional, once it is predicted to gain under 4 meV more in the first or 8 meV in the second, and that gain is counted. One that runs out of steps may have up to 50 meV left. The size correction (after Kumagai and Oba) uses a static permittivity of 12 to 59 by axis.", "Only the nearest neighbours are listed, so longer bonds may be left out.", "In such a compound of Bi, HSE06's gap may be too wide as well as too narrow, and the levels' depths err with it.", "The remaining notes are on the crystal's structure and ground state.", "Without spin–orbit coupling, a wide gap in r²SCAN+rVV10 of an oxide of Bi is typically within about 10% of the measured edge of absorption.", "With spin–orbit coupling a gap in r²SCAN+rVV10 is usually too narrow, so it needn't be nearer the real one than the gap without."], "values": {"host_band_gap_eV": 3.58, "stable_charges": [1, -1], "transition_levels": [{"charges": "+1/-1", "above_valence_band_eV": 2.08, "below_conduction_band_eV": 1.5}]}, "structure": {"origin_choice": 2, "cell": {"a": 3.887, "c": 7.377}, "sites": [["Bi", "2c", 0.25, 0.25, 0.17], ["O", "2a", 0.75, 0.25, 0], ["Cl", "2c", 0.25, 0.25, 0.6492]], "relaxed_in": "r²SCAN+rVV10", "starting_structure": "a measured one from the Crystallography Open Database"}, "ground_state": {"method": "r²SCAN+rVV10", "program": "our DFT code", "energy_above_hull_meV_per_atom": 0, "magnetic_order": "none"}, "notes_on_the_results": {"notes": ["VASP then ran HSE06 on three of the defect's structures and on the perfect cell, with the atoms held. Those are the states that were stable in r²SCAN or might become so, and the hybrid hasn't tested any other charge. The valence-band top is the perfect cell's highest level, moved by r²SCAN's step from its k-point to the true top, and the gap of 3.6 eV is HSE06's by our DFT code. These values leave out spin–orbit coupling, which narrows the ground state's gap by 0.33 eV.", "As the Fermi level rises through the gap, the defect's charge goes from +1 to −1. (+1/−1) lies 2.08 eV above the valence-band top and 1.50 eV below the conduction-band bottom. It takes more than one electron at once (negative U), and there the charge 0 lies 0.12 eV higher.", "Counting from the valence-band top, the study from r²SCAN+rVV10's energies, in the same gap, has (+1/0) at 2.01 eV; (0/−1) at 2.02 eV.", "At a charge of −1, it has 4 O at 2.35 Å and 4 Cl at 3.15 Å, where Bi had 4 O at 2.31 Å and 4 Cl at 3.05 Å. At a charge of +1, it has 4 O at 2.11 Å and 2 Cl at 2.55 Å, where Bi had 4 O at 2.31 Å and 4 Cl at 3.05 Å (of which 2 Cl are now 3.28 Å away), and lies 0.4 Å off the site, and 2 Cl atoms have moved 0.8 Å towards the defect's site."], "on_the_method": {"known_error": "Twenty donors' levels were 0.13 eV from measured ones on average, but the eight deeper than 0.1 eV were 0.3 off and the worst 1.2."}}, "run_times": {"this_property": ["Our DFT code, r²SCAN single point, 2 runs (6 atoms): 3 s (72 k-points) and 6 s (384 k-points) on 4 vCPUs (AMD EPYC).", "Our DFT code, r²SCAN single point with band energies, 4 runs (6 atoms, 72 k-points): from 4 s (bands at 10 k-points) to 7 s (bands at 51 k-points) on 4 vCPUs (AMD EPYC), summing to 22 s.", "Our DFT code, HSE06 single point with band energies (6 atoms, 75 k-points, bands at 4 k-points): 16 s on 16 vCPUs (AMD EPYC).", "Our DFT code, r²SCAN single point with band energies (6 atoms, 216 k-points, bands at 4 k-points): 6 s on 4 vCPUs (AMD EPYC).", "Our DFT code, r²SCAN DFPT Γ-point phonons, permittivity and Born charges with their ground state (6 atoms, 72 k-points, further k-points of its own for the field's response): 26 s on 4 vCPUs (AMD EPYC).", "Our DFT code, r²SCAN DFPT Γ-point phonons with their ground state (6 atoms, 300 k-points): 18 s on 16 vCPUs (AMD EPYC).", "pydefect, finite-size charge corrections, 9 runs: 2 to 3 s each on 4 vCPUs (AMD EPYC), summing to 19 s.", "Its runs, timed or not, include those on the perfect crystal, and the semilocal search for the defect's structures."]}}